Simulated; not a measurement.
{"material": "amorphous Si₀.₆Nb₀.₄O₁.₆N₀.₄ on GaN", "family": "amorphous insulators on GaN and silicon carbide", "design": {"channel": "GaN", "host": "Si", "guest": "Nb", "share": 0.4, "nitrogen": 0.2}, "what": "one cell of amorphous Si₀.₆Nb₀.₄O₁.₆N₀.₄", "formula": "Nb15N15O59Si22", "method": "Quenched from the melt with the learned potential PET-MAD, which also gave the vibrations, and relaxed with its cell in r²SCAN (our DFT code). The gap with vibrations is from one snapshot, so its difference from the gap at rest is noisy. A gap is at Γ. It passes over one filled level for every 20 anions, and up to as many empty ones that are spread over fewer than ten atoms. The optical permittivity is from r²SCAN in VASP.", "check_against_measurements": {"summary": "Barriers for holes were compared with 18 photoemission values from three groups, mostly of simple oxides on GaN. A change of insulator within one group's values was 0.63 eV off, against 1.03 eV for predicting no change, but among the metal oxides alone it was hardly better than predicting no change. Barriers for electrons failed the same check (1.6 eV off, no better than no change), and oxynitrides, the interface's own dipole and the other properties are unchecked.", "properties": {"barrier for holes": {"bar": "missed, with an error in a change of 0.63 eV, where 0.5 was allowed and predicting no change gives 1.03", "least_change_taken_as_resolved": "0.65 eV"}}, "failed": {"barrier for electrons": "an error in a change of 1.63 eV, against a bar of 0.50 and 1.60 for predicting no change"}}, "known_limit": "Against 12 measured cases on GaN and SiC, ten of this method's conduction edges were within about 0.8 eV, as often high as low. MgO's was about 3 eV too low, and that of an oxide of Al and Ti 1.5 eV too high. So a change in the barrier for electrons between insulators was no better than predicting none.", "caveats": ["By our own rule, a cell is partly crystallised if its cations' strongest Bragg peak is over half a perfect crystal's. Glassy ones have 0.15 to 0.4 of it, and some lie between.", "The hybrid's gaps of these glasses can miss those of real films by about 2 eV either way. Silica's is 9.9 eV against a measured 8.9 (Afanas'ev and Stesmans, 2000), and MgO's barriers on GaN are 2.3 eV for holes and 0.1 for electrons, against a measured 1.2 and 2.8 (Supardan and colleagues, 2019)."], "quench_ps": 14.1, "partly_crystallised": false, "density_g_cm3": 3.07, "optical_permittivity_zz": 3.36, "gap_ev": {"r2scan": 3.027, "hse06": 3.958, "dielectric_dependent_pbe0": 5.335, "dielectric_dependent_pbe0_with_vibrations": 5.158}, "cations": {"Nb": {"anions_around": 5.067, "median_bond_angstrom": 1.963}, "Si": {"anions_around": 4.0, "median_bond_angstrom": 1.634}}, "largest_force_left_ev_angstrom": 0.05, "structure_from_learned_potential": {"lattice_angstrom": [[11.868, 0.0, 0.0], [0.0, 11.868, 0.0], [0.0, 0.0, 11.868]], "sites_fractional": [["O", 0.4835, 0.5493, 0.7137], ["Nb", 0.1178, 0.0004, 0.4892], ["O", 0.0309, 0.3604, 0.4187], ["N", 0.4092, 0.8464, 0.6838], ["Nb", 0.7551, 0.3768, 0.8145], ["O", 0.2637, 0.664, 0.3782], ["Nb", 0.4979, 0.9526, 0.8062], ["O", 0.2688, 0.2044, 0.1335], ["O", 0.4417, 0.9424, 0.4561], ["Si", 0.9866, 0.3854, 0.5469], ["O", 0.3727, 0.0381, 0.2664], ["O", 0.2195, 0.055, 0.9864], ["O", 0.206, 0.1129, 0.5767], ["Si", 0.0584, 0.8257, 0.0735], ["O", 0.9805, 0.1088, 0.908], ["O", 0.0019, 0.9475, 0.05], ["O", 0.8019, 0.9838, 0.9527], ["Si", 0.9624, 0.834, 0.3138], ["Nb", 0.5336, 0.8476, 0.5483], ["O", 0.7901, 0.4937, 0.7119], ["O", 0.3726, 0.9227, 0.9053], ["Nb", 0.3898, 0.6167, 0.5972], ["Nb", 0.15, 0.4177, 0.0891], ["O", 0.6127, 0.8827, 0.8871], ["Si", 0.7674, 0.7419, 0.1497], ["O", 0.9489, 0.5995, 0.8188], ["N", 0.2257, 0.9025, 0.397], ["O", 0.0871, 0.3239, 0.6166], ["Nb", 0.9077, 0.59, 0.9825], ["Si", 0.9241, 0.2491, 0.1748], ["O", 0.0139, 0.4985, 0.0386], ["N", 0.7388, 0.1433, 0.5162], ["O", 0.8143, 0.9047, 0.5924], ["N", 0.1992, 0.83, 0.0318], ["O", 0.4905, 0.3401, 0.0507], ["Si", 0.9157, 0.0405, 0.0045], ["O", 0.1749, 0.9154, 0.8144], ["Si", 0.0328, 0.225, 0.3886], ["N", 0.124, 0.8727, 0.5868], ["Si", 0.7473, 0.8668, 0.9135], ["O", 0.9958, 0.9479, 0.3811], ["Si", 0.4955, 0.7299, 0.1866], ["Si", 0.7558, 0.2213, 0.0714], ["N", 0.6211, 0.3435, 0.4801], ["O", 0.5873, 0.9818, 0.6552], ["O", 0.8292, 0.6228, 0.1293], ["N", 0.1835, 0.3526, 0.9593], ["Si", 0.2747, 0.3141, 0.8596], ["Si", 0.6841, 0.8671, 0.2993], ["O", 0.7924, 0.4858, 0.9319], ["O", 0.4426, 0.094, 0.0562], ["O", 0.8972, 0.2971, 0.8111], ["O", 0.6482, 0.7666, 0.6399], ["Si", 0.1429, 0.2059, 0.6562], ["O", 0.6483, 0.8485, 0.4294], ["O", 0.4603, 0.3296, 0.6682], ["O", 0.4668, 0.6144, 0.2641], ["N", 0.4105, 0.8109, 0.2753], ["O", 0.355, 0.4212, 0.8338], ["O", 0.2286, 0.5691, 0.0633], ["N", 0.4616, 0.7078, 0.4859], ["O", 0.3638, 0.2625, 0.4347], ["O", 0.9954, 0.7291, 0.0027], ["Nb", 0.7412, 0.0436, 0.6283], ["O", 0.5773, 0.38, 0.8469], ["O", 0.6302, 0.9927, 0.2707], ["Nb", 0.5423, 0.2337, 0.9692], ["Si", 0.4744, 0.4237, 0.7683], ["Si", 0.9362, 0.166, 0.7946], ["N", 0.2391, 0.679, 0.6056], ["O", 0.8581, 0.338, 0.543], ["O", 0.8627, 0.6896, 0.6315], ["O", 0.8083, 0.3235, 0.149], ["O", 0.717, 0.2602, 0.9435], ["O", 0.7651, 0.7797, 0.015], ["Nb", 0.525, 0.0985, 0.2066], ["Si", 0.3951, 0.6896, 0.3548], ["Si", 0.7804, 0.7912, 0.6642], ["Si", 0.236, 0.9311, 0.9344], ["O", 0.0142, 0.136, 0.4885], ["N", 0.6309, 0.1616, 0.0996], ["O", 0.4439, 0.715, 0.06], ["O", 0.0392, 0.14, 0.713], ["N", 0.2834, 0.6991, 0.8409], ["N", 0.8723, 0.14, 0.0943], ["O", 0.0148, 0.7356, 0.4037], ["O", 0.3881, 0.4911, 0.5058], ["O", 0.233, 0.249, 0.7499], ["O", 0.826, 0.098, 0.7497], ["Si", 0.9008, 0.5743, 0.6934], ["Nb", 0.4718, 0.3489, 0.5119], ["Nb", 0.2966, 0.2552, 0.2848], ["Si", 0.732, 0.2838, 0.5502], ["N", 0.8235, 0.8283, 0.2603], ["O", 0.9326, 0.203, 0.3007], ["O", 0.3573, 0.2195, 0.922], ["O", 0.4731, 0.2305, 0.2607], ["N", 0.6329, 0.7692, 0.2], ["O", 0.2511, 0.3929, 0.2357], ["Nb", 0.2551, 0.8054, 0.72], ["Nb", 0.1594, 0.7584, 0.4675], ["O", 0.1599, 0.1924, 0.3404], ["O", 0.0405, 0.3116, 0.1476], ["Nb", 0.2928, 0.6946, 0.9972], ["O", 0.7024, 0.2892, 0.6865], ["Si", 0.359, 0.9267, 0.3436], ["Si", 0.3155, 0.1392, 0.0277], ["O", 0.8, 0.8191, 0.7981], ["O", 0.5207, 0.0995, 0.8356], ["O", 0.0451, 0.8062, 0.2069], ["O", 0.9817, 0.5111, 0.6013]]}, "structure_after_r2scan": {"lattice_angstrom": [[11.571, 0.075, -0.203], [0.075, 12.037, -0.185], [-0.203, -0.185, 12.299]], "sites_fractional": [["O", 0.4356, 0.5396, 0.6891], ["Nb", 0.1114, 0.0144, 0.4762], ["O", 0.0319, 0.368, 0.4294], ["N", 0.4244, 0.8422, 0.6821], ["Nb", 0.7452, 0.3884, 0.8159], ["O", 0.2756, 0.6558, 0.4028], ["Nb", 0.4974, 0.9564, 0.7936], ["O", 0.2553, 0.1746, 0.1363], ["O", 0.4534, 0.9379, 0.4642], ["Si", 0.9897, 0.385, 0.5547], ["O", 0.3831, 0.0329, 0.2764], ["O", 0.2131, 0.0402, 0.9709], ["O", 0.1939, 0.1112, 0.5886], ["Si", 0.0587, 0.8327, 0.0655], ["O", 0.9887, 0.1081, 0.9005], ["O", 0.0145, 0.96, 0.0513], ["O", 0.8119, 0.9882, 0.9534], ["Si", 0.9728, 0.8431, 0.2982], ["Nb", 0.5461, 0.8374, 0.5495], ["O", 0.7932, 0.4974, 0.719], ["O", 0.3699, 0.9139, 0.886], ["Nb", 0.3702, 0.6041, 0.5612], ["Nb", 0.1569, 0.425, 0.0944], ["O", 0.6161, 0.8999, 0.8794], ["Si", 0.7636, 0.7528, 0.1489], ["O", 0.9627, 0.5901, 0.8283], ["N", 0.2326, 0.9087, 0.4083], ["O", 0.0938, 0.3222, 0.6208], ["Nb", 0.911, 0.5961, 0.9814], ["Si", 0.9222, 0.2662, 0.1684], ["O", 0.0227, 0.5168, 0.0475], ["N", 0.748, 0.1378, 0.5348], ["O", 0.8324, 0.9053, 0.6249], ["N", 0.1996, 0.8236, 0.0186], ["O", 0.4937, 0.3317, 0.0259], ["Si", 0.9276, 0.0507, 0.0003], ["O", 0.1705, 0.8854, 0.804], ["Si", 0.0284, 0.2384, 0.3834], ["N", 0.0867, 0.8922, 0.5603], ["Si", 0.7495, 0.874, 0.9209], ["O", 0.0017, 0.9626, 0.3552], ["Si", 0.4949, 0.7312, 0.1985], ["Si", 0.7527, 0.2243, 0.0617], ["N", 0.6191, 0.3287, 0.4839], ["O", 0.5894, 0.9819, 0.6564], ["O", 0.8253, 0.637, 0.1153], ["N", 0.1855, 0.3551, 0.9702], ["Si", 0.2663, 0.3034, 0.8699], ["Si", 0.6911, 0.8675, 0.3076], ["O", 0.7932, 0.4939, 0.9323], ["O", 0.4372, 0.0767, 0.0565], ["O", 0.8907, 0.3009, 0.829], ["O", 0.6634, 0.7682, 0.6432], ["Si", 0.1278, 0.201, 0.6653], ["O", 0.6632, 0.8484, 0.4345], ["O", 0.451, 0.3231, 0.6589], ["O", 0.4661, 0.6157, 0.2647], ["N", 0.4071, 0.8079, 0.2865], ["O", 0.3498, 0.3987, 0.8295], ["O", 0.2419, 0.5693, 0.0688], ["N", 0.4745, 0.6988, 0.4869], ["O", 0.3703, 0.2383, 0.4215], ["O", 0.98, 0.7462, 0.9947], ["Nb", 0.7453, 0.0415, 0.6418], ["O", 0.5776, 0.4213, 0.822], ["O", 0.6342, 0.9913, 0.2774], ["Nb", 0.5343, 0.2061, 0.971], ["Si", 0.4575, 0.4218, 0.7532], ["Si", 0.9243, 0.1724, 0.8022], ["N", 0.2344, 0.6916, 0.6083], ["O", 0.8595, 0.3381, 0.5493], ["O", 0.8796, 0.6898, 0.6528], ["O", 0.7979, 0.3302, 0.1385], ["O", 0.6996, 0.2579, 0.9399], ["O", 0.7417, 0.8049, 0.0282], ["Nb", 0.5302, 0.0895, 0.2009], ["Si", 0.4, 0.6885, 0.3587], ["Si", 0.7962, 0.7921, 0.6841], ["Si", 0.2329, 0.9172, 0.9211], ["O", 0.008, 0.1487, 0.4738], ["N", 0.6363, 0.1496, 0.0974], ["O", 0.4476, 0.7231, 0.0726], ["O", 0.0063, 0.1502, 0.7011], ["N", 0.3118, 0.6839, 0.8512], ["N", 0.8827, 0.1562, 0.0816], ["O", 0.0245, 0.7488, 0.385], ["O", 0.3848, 0.472, 0.4777], ["O", 0.2072, 0.2307, 0.7735], ["O", 0.8046, 0.1059, 0.771], ["Si", 0.9096, 0.5706, 0.7056], ["Nb", 0.4663, 0.3338, 0.5071], ["Nb", 0.2986, 0.2414, 0.2769], ["Si", 0.735, 0.2784, 0.5593], ["N", 0.8284, 0.8344, 0.2563], ["O", 0.9266, 0.2278, 0.2919], ["O", 0.3445, 0.2062, 0.9342], ["O", 0.4743, 0.2238, 0.2448], ["N", 0.6335, 0.7695, 0.2129], ["O", 0.2655, 0.3793, 0.2267], ["Nb", 0.2818, 0.7835, 0.7377], ["Nb", 0.1569, 0.7793, 0.4765], ["O", 0.1553, 0.2004, 0.3355], ["O", 0.0387, 0.3322, 0.1504], ["Nb", 0.3014, 0.6896, 0.0027], ["O", 0.7045, 0.2966, 0.6884], ["Si", 0.3675, 0.928, 0.3546], ["Si", 0.3045, 0.1223, 0.0281], ["O", 0.804, 0.8089, 0.8174], ["O", 0.5063, 0.1061, 0.8272], ["O", 0.0522, 0.8109, 0.1936], ["O", 0.9878, 0.5078, 0.6137]]}, "run_times": ["r²SCAN and HSE06 on the channel's crystal in our DFT code (4 atoms): 11 s on 16 vCPUs (Intel Xeon).", "melt, quench and vibrations of the glass with PET-MAD, 6 runs (111 atoms): 1,052 to 2,644 s each on 4 vCPUs (AMD EPYC, Intel Xeon).", "r²SCAN relaxation of the glass in our DFT code, 6 runs (111 atoms): 188 to 698 s each on 16 vCPUs (AMD EPYC).", "levels of the glass in our DFT code, once with HSE06 and twice with dielectric-dependent PBE0, 6 runs (111 atoms): 223 to 380 s each on 16 vCPUs (AMD EPYC).", "melt and quench of the insulator on the channel with PET-MAD, 10 runs (296 atoms): 848 to 4,477 s each on 16 vCPUs (AMD EPYC, Intel Xeon).", "r²SCAN relaxation of the stack in our DFT code, 10 runs (386 atoms): 405 to 995 s each on 16 vCPUs (AMD EPYC, Intel Xeon)."]}